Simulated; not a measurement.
{"formula": "KLa2GaO5", "space_group": "I4/mcm", "property": "band gap", "method": {"name": "HSE06, without phonons or spin–orbit coupling, but for the values that name the coupling", "program": "dft", "known_error": "In our tests on crystals other than halides to which it gave 4 to 6 eV, HSE06 missed 14 measured band gaps by 0.4 eV on average, nearly always too narrow, and 28 edges of absorption by as much, either way."}, "notes": ["Coordinates of k are in the reciprocal axes of the conventional cell."], "structure": {"cell": {"a": 6.954, "c": 11.285}, "sites": [["K", "4a", 0, 0, 0.25], ["La", "8h", 0.1828, 0.6828, 0], ["Ga", "4b", 0, 0.5, 0.25], ["O", "4c", 0, 0, 0], ["O", "16l", 0.1357, 0.6357, 0.3635]], "relaxed_in": "r²SCAN", "starting_structure": "a calculated one from the Alexandria database"}, "values": {"band_gap_eV": 5.19, "gap_type": "direct", "valence_top_at": "zone-boundary point k = (0, 0, 1)", "conduction_bottom_at": "zone-boundary point k = (0, 0, 1)", "least_direct_gap_eV": 5.19, "band_gap_with_spin_orbit_eV": 5.19}, "ground_state": {"method": "r²SCAN", "program": "dft", "energy_above_hull_meV_per_atom": 37, "band_gap_eV": 4.07, "magnetic_order": "none"}, "notes_on_the_results": {"notes": ["Spin–orbit coupling doesn't change the gap in r²SCAN on this structure, and so is taken not to change HSE06's."]}, "run_times": {"this_property": ["HSE06 single point with band energies (18 atoms, 3×3×3 k-mesh, bands at 5 k-points): 26 s on 16 vCPUs (Intel Xeon).", "r²SCAN+SOC single point with band energies (18 atoms, 32 k-points, with a search for the band edges over many further k-points): 16 s on 16 vCPUs (Intel Xeon).", "Together these used 11 vCPU-minutes.", "Of these, the runs added for a study of the band edges with spin–orbit coupling (methods run: r²SCAN+SOC) used 4.3 vCPU-minutes.", "A calculation may also rest on runs that weren't added for it."]}}